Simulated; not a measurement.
{"formula": "K2VF6", "space_group": "C2/m", "property": "Bader charges", "method": {"name": "r²SCAN+U (U = 1 eV on V), with Bader's analysis of the density", "program": "our DFT code", "known_error": "In our tests on over 100 crystals, our DFT code's and VASP's mean charges of an element differed by 0.01 e in the median, and by about 0.3 e at most, in perchlorates, where our DFT code's match a calculation with all the electrons."}, "notes": ["A Bader charge is not an oxidation state: in a salt it's usually smaller, and in an alloy it also counts how the atoms share the space.", "Our own script averages the atoms' charges, and gives any maximum of the density on a bond between two like atoms of a non-metal or metalloid to those atoms.", "The remaining notes are on the crystal's structure and ground state.", "In our tests on five chlorides and bromides, the gap in r²SCAN with a U was up to 1.5 eV too narrow. We have tested no fluoride, whose gap may be several eV too narrow.", "r²SCAN+U can choose the wrong magnetic order, or give one to a crystal that really has none.", "A U can give moments to a compound with one d electron that really has none, as it does the metal SrVO₃, and VO₂, whose ions really pair.", "With a U, an order of the d orbitals can distort a crystal far more than it really does."], "caution": "The crystal's structure or ground state is in some doubt; see the notes after the results.", "values": {"mean_charges_e": {"K": 0.91, "V": 2.43, "F": -0.71}, "mean_basin_volumes_Å3": {"K": 18.2, "V": 6.4, "F": 14.1}}, "structure": {"cell": {"a": 9.886, "b": 5.588, "c": 4.616, "beta": 90.01}, "sites": [["K", "4i", 0.3317, 0, 0.7026], ["V", "2a", 0, 0, 0], ["F", "4i", 0.1586, 0, 0.2207], ["F", "8j", 0.077, 0.2328, 0.7718]], "relaxed_in": "r²SCAN+U (U = 1 eV on V)", "starting_structure": "a calculated one, made by putting other elements into a structure from the Materials Project or the Crystallography Open Database and relaxing it with the learned potential PET-OMat"}, "ground_state": {"method": "r²SCAN+U", "program": "our DFT code", "energy_above_hull_meV_per_atom": 0, "magnetic_order": "ferromagnetic", "kind_of_order_is_decided_in_this_method": false}, "notes_on_the_results": {"notes": ["The remaining notes are on the crystal's structure and ground state.", "The crystal's relaxation began in space group P-3m1 with 9 atoms in the primitive cell, and didn't keep that symmetry.", "The magnetic order is undecided, since the lowest states are too close to rank with confidence."]}, "run_times": {"this_property": ["Our DFT code, r²SCAN+U single point with Bader charges (9 atoms, 320 k-points, spin-polarised): 11 s on 16 vCPUs (Intel Xeon)."]}}